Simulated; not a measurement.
{"formula": "CaBi(AsO4)2", "space_group": "I-4", "property": "optical response and colour of a metal", "method": {"name": "r²SCAN", "program": "dft", "known_error": "In our tests on 21 metals, its reflectance near 633 nm missed the measured one by 4 percentage points in the median, but by 19 to 28 in copper, TiN and AuAl₂, and in an earlier test by 38 in VN."}, "notes": ["The spectrum is that of independent particles, without local fields or spin–orbit coupling. The free electrons' damping isn't calculated, but taken as 0.1 eV. The transitions between bands are smeared by 0.1 eV, and their lifetimes, which would smooth peaks and dips, are left out.", "A reflectance is a flat surface's at normal incidence, and the colour is that of its mirror reflection in daylight. They and ε are means over polarisations. The film is free-standing and has that mean ε, and the sunlight is AM1.5G. The sphere is far smaller than the wavelength, and a value for a range is a mean over photon energy. The dip is the lowest clear local minimum from 390 to 750 nm, and its place is only rough.", "The lowest plasmon is taken as the first energy at which ε₁ rises through zero with an ε₂ under 2, or under 5 if that zero is sharp."], "caution": "The crystal's structure or ground state is in some doubt; see the notes after the results.", "values": {"unscreened_plasma_energy_of_free_electrons_eV": 1.62, "least_unscreened_plasma_energy_over_polarisations_eV": 0.98, "polarisation_of_plasmon_and_onset": "across c", "lowest_plasmon_eV": null, "interband_onset_eV": null, "reflectance_percent": {"450 nm": 10, "550 nm": 10, "633 nm": 10, "650 nm": 9}, "permittivity_at_633_nm": {"ε1": 3.0, "ε2": 1.5}, "dip_in_reflectance": {"wavelength_nm": 740, "reflectance_percent": 5}, "interband_ε2": {"0.5 eV": 6.9, "0.75 eV": 9.2, "1 eV": 7.6, "1.25 eV": 3.4, "1.5 eV": 2.1, "2 eV": 1.5, "3 eV": 1.3, "5 eV": 1.8}, "colour_CIELAB": {"L*": 39, "a*": -3, "b*": 1, "C*": 3}, "sunlight_absorbed_by_an_opaque_piece_percent": 82, "daylight_through_a_10_nm_film_percent": 85, "width_of_hyperbolic_range_eV": 0.07, "absorption_of_a_small_sphere_in_water_um2_per_um3": {"400 to 700 nm": 7.8, "700 to 1350 nm": 14}, "mean_interband_ε2_from_800_to_2500_nm": 6.0}, "structure": {"cell": {"a": 5.021, "c": 11.433}, "sites": [["Ca", "2a", 0, 0, 0], ["Bi", "2c", 0, 0.5, 0.25], ["As", "2b", 0, 0, 0.5], ["As", "2d", 0, 0.5, 0.75], ["O", "8g", 0.1448, 0.247, 0.4205], ["O", "8g", 0.147, 0.7496, 0.8273]], "relaxed_in": "r²SCAN", "starting_structure": "a calculated one from the Alexandria database"}, "ground_state": {"method": "r²SCAN", "program": "dft", "energy_above_hull_meV_per_atom": 73, "magnetic_order": "none"}, "notes_on_the_results": {"notes": ["The free electrons' plasma energy is 1.62 eV (1.9 across c and 1.0 along c). The plasmon is given for light polarised across c, where the crystal conducts best. That polarisation's ε₁ first rises through zero at 0.63 eV, but with an ε₂ of 8.5 that is too damped to count as a plasmon. That polarisation has no plasmon up to 24 eV. By axis, the lowest plasmons are: none under 8 eV (a zero at 0.63 eV is too damped) across c and 1.44 eV (a zero at 0.25 eV is too damped) along c.", "Up to 8 eV, the mean ε₂ of the transitions between bands has local peaks of 9.2 at 0.8 eV, 1.7 at 2.4 eV and 3.5 at 7.3 eV. For light polarised across c, the ε₂ of the transitions between bands is already over 1 at 0.3 eV, the lowest energy that is looked at, so no onset is given. But it falls under 1 higher up. Counting only energies below 5 eV, it stays there longest from 3.75 eV, and that stretch ends at 4.76 eV.", "At 633 nm, depending on the polarisation, it reflects 12% across c and 7% along c, a contrast of 4 points by the unrounded values.", "Between 0.5 and 5 eV, a small sphere of it in water absorbs with its most prominent peak at 1.24 eV, where its cross-section for each volume is 23 μm² per μm³ and ε is −1.4 + 3.8i for the polarisation that absorbs most. The sphere's plasmon needs ε₁ near −3.5 and a small ε₂.", "From 0.3 eV, the lowest energy that is looked at, to 0.37 eV the crystal is hyperbolic: ε₁ is negative for one polarisation and positive for another, and in both larger in size than ε₂. The loss matters least at 0.32 eV, where ε is −18 + 11i across c and 6.1 + 3.7i along c. Its upper end is set by the negative ε₁, and just beyond it ε is −9.0 + 9.3i across c.", "The remaining notes are on the crystal's structure and ground state.", "The ground state's Fermi level lies about 0.3 eV below a gap of about 4.3 eV, with 1 hole between them for every 12 atoms.", "By the formula's charges, its Bi has a partly filled s shell, so in the real crystal those ions may split into two valences and open a gap. In our tests BaBiO₃, SrBiO₃ and BiO₂ were metals with one Bi site, but had gaps in lower forms with two."]}, "run_times": {"this_property": ["r²SCAN single point with independent-particle optics (12 atoms, 432 k-points, 104 bands, k·p interpolation between the k-points): 46 s on 4 vCPUs (AMD EPYC)."]}}